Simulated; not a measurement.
{"material": "amorphous SiO₂/largely crystalline HfO₂ with an oxide layer of 75% La and 25% Lu", "family": "dipole layers between amorphous silica and largely crystalline hafnia", "design": {"dopant": "Lu", "codopant": "La", "share": 75}, "added_cations_1e14_per_cm2": {"La": 5.44, "Lu": 1.81}, "method": "Learned potentials made this structure. NEP89 quenched the two films, and PET-MAD relaxed them, and then, with every mass set to 25 u, melted the middle of the stack at 5000 K, held it at 3200 K for 4.5 ps, cooled it to 1400 K in 9 ps and then to 100 K, and relaxed it. r²SCAN at 500 eV (PAW, Γ point, dipole correction) then relaxed it for up to 12 steps, towards 0.12 eV/Å. Atoms tagged 0 stayed where the potentials put them, and those tagged 2 moved as one body. The undoped stacks' and crystalline oxides' values were calculated beforehand in the DFT code, with the same PAW files. A threshold shift is the vacuum step of a blank, which is the same stack with a layer of HfO₂, less this stack's.", "check_against_measurements": "This method missed its check: for six elements, differences between mean shifts were 0.32 V off, where 0.25 was allowed and predicting no change gives 0.44. That supports a large change's direction, and not its size. The other quantities are unchecked. No measured shift was compared for Lu.", "limits": "There is no silicon channel, gate metal or fixed charge, and the layer was put at the interface by hand. The potentials have no explicit long-range electrostatics. PET-MAD's energies favour large dipoles more than r²SCAN's do, so it probably exaggerates differences between layers. The slab's free faces can set its gap. The melt's height is fixed by an assumed volume for each oxide, which the added thickness mostly repeats.", "note": "This is one small glass. Its step scatters from glass to glass by 0.6 to 1.2 V, depending on the layer, so only the mean of many is a prediction. A state's shares are as the DFT code divides it among the atoms, and another division would give other shares.", "zero_of_the_shifts": "The blank only adds HfO₂ to HfO₂, which should shift nothing, yet its vacuum step lies 0.26 ± 0.05 V from that of the stack with no layer, for an unknown cause. So the zero of these shifts is unsure by about that much, and those from the blank were mostly more negative than the measured ones.", "threshold_shift_of_all_cells_V": {"mean": -0.518, "standard_error": 0.065, "cells": 128, "mean_from_the_stack_with_no_layer": -0.254}, "r2SCAN": {"vacuum_step_hafnia_less_silica_eV": -1.62, "slab_gap_eV": 3.713, "highest_filled_state_shares": {"O": 0.9, "Si": 0.02, "Hf": 0.01, "Lu": 0.06, "La": 0.01}, "lowest_empty_state_shares": {"O": 0.4, "Si": 0.0, "Hf": 0.6, "Lu": 0.0, "La": 0.0}, "threshold_shift_V": 0.853, "largest_force_left_eV_per_angstrom": 0.119, "dopants": {"La": {"effective_coordination_number": 5.06, "oxygen_bond_angstrom": 2.408, "share_of_its_oxygens_on_Si": 0.48, "share_of_its_oxygens_on_Hf": 0.4}, "Lu": {"effective_coordination_number": 4.83, "oxygen_bond_angstrom": 2.19, "share_of_its_oxygens_on_Si": 0.44, "share_of_its_oxygens_on_Hf": 0.33}}, "Si_O_Si_bridges": 42, "oxygens_on_one_Si": 12, "O_O_bonds": 0}, "structure_from_the_learned_potentials": {"cell_angstrom": [10.5, 10.5, 29.0], "elements": "O Si Si O O Si Si O O Si O O O O O O Si Si O O O O O Si O O O O O Si O O Si Si Si O O O O O Si O Si O O Si O Si O O O O O O Si Si Si O Si O Si O O O O O Si Si Si O O O O O Hf O O O O O Hf O Hf O Hf O O O O Hf O O O O O Hf O Hf Hf O Hf O O Hf Hf O O O O Hf O O Hf O O Hf Hf O Hf Hf O Hf Hf O O O Hf O O O O Hf O Hf O O Hf Hf O O O O O O Lu O O O La O Lu La O La La O O O O O O O La La", "tags": "10001001011011011111001100001111101001110010110010011001110010110010011122221221212122121122222112222121121211221221121211111121211221122211111111111111111111111111", "positions_angstrom": [[2.994, 2.882, 10.296], [0.858, 0.258, 6.411], [0.683, 7.931, 6.063], [0.767, 7.976, 7.693], [4.648, 6.912, 12.6], [5.648, 7.048, 6.317], [1.409, 3.101, 6.476], [6.42, 6.77, 10.75], [6.904, 7.275, 5.265], [3.628, 3.691, 11.552], [5.945, 9.666, 18.343], [8.52, 2.298, 7.938], [7.096, 9.936, 11.754], [3.382, 7.922, 14.506], [2.857, 6.079, 7.783], [0.26, 6.558, 18.322], [8.468, 9.192, 12.196], [4.644, 6.867, 14.27], [1.61, 10.201, 12.0], [2.341, 8.566, 9.35], [10.346, 3.455, 6.218], [1.143, 9.414, 5.529], [3.791, 2.892, 12.919], [0.388, 0.13, 11.099], [4.306, 6.373, 5.662], [8.108, 4.556, 6.717], [7.948, 8.412, 7.35], [8.141, 2.042, 5.465], [6.845, 3.015, 12.504], [7.711, 2.626, 9.33], [8.544, 8.803, 13.758], [1.402, 6.365, 10.098], [4.987, 6.215, 11.155], [8.178, 8.204, 5.729], [6.251, 0.054, 10.481], [1.36, 10.481, 7.934], [1.685, 6.778, 5.535], [0.632, 4.016, 10.406], [6.363, 9.39, 9.339], [4.909, 4.604, 11.16], [8.206, 0.493, 6.019], [6.148, 6.028, 7.466], [8.264, 3.59, 12.048], [6.993, 0.261, 7.114], [9.556, 0.021, 12.1], [2.327, 7.685, 15.781], [1.627, 2.932, 8.063], [8.802, 3.104, 6.542], [10.393, 9.547, 9.946], [5.395, 8.51, 7.047], [6.852, 3.969, 8.968], [8.658, 2.942, 10.584], [3.988, 6.805, 10.048], [9.749, 0.4, 6.533], [2.838, 5.842, 6.189], [1.469, 2.808, 9.704], [7.996, 6.452, 10.703], [8.706, 7.831, 11.281], [6.639, 9.308, 7.782], [1.596, 1.596, 5.843], [1.093, 5.314, 11.293], [2.412, 4.269, 5.903], [4.793, 0.284, 11.033], [6.816, 1.373, 9.753], [9.667, 7.594, 5.54], [8.064, 9.692, 5.024], [2.624, 6.949, 9.206], [0.899, 9.18, 8.784], [7.376, 5.182, 8.034], [8.301, 6.058, 9.124], [0.319, 5.828, 12.587], [0.699, 1.48, 10.254], [4.542, 6.511, 22.165], [4.212, 8.261, 23.976], [3.064, 10.011, 23.55], [7.021, 4.761, 23.929], [9.382, 1.439, 16.377], [9.465, 8.264, 23.973], [7.064, 10.015, 21.97], [7.456, 1.126, 14.715], [0.4, 1.262, 22.443], [1.143, 1.848, 14.547], [5.656, 4.761, 22.451], [5.842, 8.248, 20.375], [3.066, 3.011, 23.547], [1.769, 4.767, 23.926], [3.412, 10.152, 18.502], [7.07, 6.505, 21.968], [3.267, 3.051, 16.004], [7.33, 9.929, 19.824], [4.54, 3.011, 22.157], [4.538, 10.014, 22.165], [9.791, 6.515, 22.16], [1.767, 1.262, 23.916], [9.464, 4.767, 23.976], [1.842, 9.891, 19.82], [0.544, 8.348, 20.256], [8.32, 6.512, 23.553], [5.655, 1.264, 22.454], [9.462, 1.257, 23.971], [8.318, 3.012, 23.558], [6.044, 2.919, 18.256], [1.814, 3.015, 21.963], [1.916, 3.206, 19.779], [7.326, 2.259, 16.488], [7.07, 3.012, 21.972], [0.565, 4.773, 20.353], [9.79, 3.016, 22.168], [0.906, 1.265, 20.213], [9.815, 1.288, 18.385], [9.784, 10.012, 22.155], [7.023, 8.261, 23.922], [9.847, 4.679, 18.032], [1.814, 10.009, 21.962], [1.819, 6.511, 21.963], [7.293, 3.139, 19.816], [6.946, 6.462, 19.853], [4.209, 1.266, 23.975], [4.503, 8.225, 18.595], [3.066, 6.51, 23.551], [2.838, 5.0, 19.132], [4.925, 1.11, 18.495], [1.67, 6.461, 19.824], [9.498, 4.918, 16.176], [9.392, 3.217, 13.158], [1.481, 9.041, 15.85], [0.405, 4.766, 22.448], [8.529, 2.985, 18.119], [1.771, 8.264, 23.92], [6.276, 3.565, 15.552], [8.506, 10.137, 18.128], [8.318, 10.011, 23.552], [7.02, 1.266, 23.93], [9.764, 8.424, 18.171], [3.029, 8.036, 19.919], [4.211, 4.757, 23.97], [0.404, 8.265, 22.445], [5.652, 8.263, 22.451], [4.279, 0.383, 14.245], [3.318, 7.46, 17.099], [5.98, 4.705, 20.38], [8.459, 1.301, 19.982], [3.396, 2.292, 18.91], [5.917, 1.147, 20.254], [9.614, 1.405, 14.143], [8.92, 7.966, 16.478], [8.321, 8.055, 19.573], [0.603, 3.055, 18.24], [4.55, 4.604, 17.078], [1.43, 6.366, 15.436], [5.581, 2.22, 13.937], [2.041, 4.075, 14.401], [8.266, 5.239, 11.756], [2.589, 0.73, 15.784], [9.701, 6.598, 14.59], [8.336, 5.04, 19.405], [0.564, 10.07, 18.255], [4.175, 5.451, 14.854], [2.51, 4.828, 11.995], [5.958, 7.559, 14.877], [5.722, 6.619, 18.277], [5.768, 0.97, 16.663], [3.677, 9.568, 12.496], [7.104, 9.374, 15.707]]}, "structure_after_r2SCAN": {"cell_angstrom": [10.5, 10.5, 29.0], "elements": "O Si Si O O Si Si O O Si O O O O O O Si Si O O O O O Si O O O O O Si O O Si Si Si O O O O O Si O Si O O Si O Si O O O O O O Si Si Si O Si O Si O O O O O Si Si Si O O O O O Hf O O O O O Hf O Hf O Hf O O O O Hf O O O O O Hf O Hf Hf O Hf O O Hf Hf O O O O Hf O O Hf O O Hf Hf O Hf Hf O Hf Hf O O O Hf O O O O Hf O Hf O O Hf Hf O O O O O O Lu O O O La O Lu La O La La O O O O O O O La La", "tags": "10001001011011011111001100001111101001110010110010011001110010110010011122221221212122121122222112222121121211221221121211111121211221122211111111111111111111111111", "positions_angstrom": [[2.964, 2.764, 10.196], [0.858, 0.258, 6.411], [0.683, 7.931, 6.063], [0.767, 7.976, 7.693], [4.837, 6.706, 12.529], [5.648, 7.048, 6.317], [1.409, 3.101, 6.476], [6.356, 6.715, 10.44], [6.904, 7.275, 5.265], [3.602, 3.645, 11.382], [5.811, 9.245, 17.925], [8.52, 2.298, 7.938], [7.037, 9.884, 11.706], [3.178, 7.601, 14.2], [2.857, 6.079, 7.783], [0.142, 6.114, 17.972], [8.392, 9.091, 12.1], [4.533, 6.637, 14.164], [1.534, 10.034, 11.974], [2.331, 8.578, 9.376], [10.346, 3.455, 6.218], [1.143, 9.414, 5.529], [3.735, 2.853, 12.746], [0.34, 0.042, 11.086], [4.306, 6.373, 5.662], [8.108, 4.556, 6.717], [7.948, 8.412, 7.35], [8.141, 2.042, 5.465], [6.666, 2.934, 12.354], [7.711, 2.631, 9.324], [8.433, 8.535, 13.59], [1.308, 6.343, 9.959], [4.997, 6.119, 11.021], [8.178, 8.204, 5.729], [6.222, 0.071, 10.455], [1.36, 10.481, 7.934], [1.685, 6.778, 5.535], [0.59, 3.942, 10.294], [6.312, 9.398, 9.324], [4.87, 4.524, 10.9], [8.206, 0.493, 6.019], [6.148, 6.028, 7.466], [8.062, 3.608, 12.01], [6.993, 0.261, 7.114], [9.48, -0.074, 12.047], [2.085, 7.336, 15.454], [1.627, 2.932, 8.063], [8.802, 3.104, 6.542], [10.339, 9.509, 9.899], [5.395, 8.51, 7.047], [6.852, 3.969, 8.968], [8.632, 2.98, 10.597], [3.876, 6.855, 10.13], [9.749, 0.4, 6.533], [2.838, 5.842, 6.189], [1.432, 2.716, 9.664], [7.935, 6.43, 10.595], [8.638, 7.814, 11.098], [6.639, 9.308, 7.782], [1.596, 1.596, 5.843], [1.046, 5.257, 11.127], [2.412, 4.269, 5.903], [4.766, 0.315, 11.006], [6.843, 1.36, 9.737], [9.667, 7.594, 5.54], [8.064, 9.692, 5.024], [2.576, 6.949, 9.173], [0.899, 9.18, 8.784], [7.376, 5.182, 8.034], [8.38, 5.998, 9.073], [0.203, 5.736, 12.365], [0.662, 1.412, 10.28], [4.387, 6.056, 21.777], [4.057, 7.806, 23.588], [2.908, 9.556, 23.162], [6.865, 4.306, 23.541], [9.258, 1.042, 16.069], [9.31, 7.809, 23.585], [6.908, 9.56, 21.582], [7.328, 0.929, 14.396], [0.244, 0.807, 22.055], [0.974, 1.704, 14.173], [5.501, 4.306, 22.063], [5.679, 7.827, 19.985], [2.911, 2.556, 23.159], [1.613, 4.312, 23.538], [3.276, 9.731, 18.121], [6.914, 6.05, 21.58], [3.222, 2.625, 15.655], [7.172, 9.481, 19.445], [4.384, 2.556, 21.768], [4.383, 9.559, 21.777], [9.635, 6.06, 21.772], [1.612, 0.807, 23.528], [9.309, 4.312, 23.588], [1.711, 9.444, 19.436], [0.412, 7.896, 19.887], [8.164, 6.057, 23.165], [5.499, 0.809, 22.066], [9.307, 0.802, 23.583], [8.162, 2.558, 23.17], [5.93, 2.489, 17.933], [1.659, 2.56, 21.575], [1.786, 2.754, 19.406], [7.214, 1.974, 16.192], [6.914, 2.557, 21.583], [0.419, 4.328, 19.962], [9.635, 2.561, 21.779], [0.741, 0.82, 19.849], [9.686, 0.835, 18.076], [9.628, 9.557, 21.767], [6.868, 7.806, 23.533], [9.733, 4.228, 17.767], [1.659, 9.554, 21.574], [1.663, 6.056, 21.575], [7.155, 2.714, 19.48], [6.784, 6.037, 19.473], [4.053, 0.811, 23.587], [4.347, 7.812, 18.172], [2.911, 6.056, 23.163], [2.699, 4.545, 18.77], [4.789, 0.68, 18.096], [1.558, 6.03, 19.436], [9.308, 4.419, 15.941], [9.147, 3.373, 13.201], [1.262, 8.695, 15.556], [0.25, 4.311, 22.06], [8.435, 2.543, 17.863], [1.616, 7.809, 23.532], [6.17, 3.304, 15.31], [8.382, 9.687, 17.77], [8.162, 9.556, 23.164], [6.865, 0.811, 23.542], [9.643, 7.963, 17.832], [2.902, 7.605, 19.54], [4.055, 4.302, 23.582], [0.248, 7.81, 22.057], [5.497, 7.808, 22.063], [4.071, 0.063, 13.871], [3.059, 7.061, 16.78], [5.816, 4.267, 20.004], [8.299, 0.826, 19.649], [3.282, 1.85, 18.588], [5.74, 0.672, 19.876], [9.426, 1.39, 13.907], [8.768, 7.47, 16.192], [8.167, 7.605, 19.214], [0.499, 2.59, 17.868], [4.441, 4.198, 16.826], [1.186, 6.024, 15.111], [5.392, 1.905, 13.727], [1.958, 3.84, 14.162], [8.038, 5.276, 11.76], [2.35, 0.359, 15.323], [9.374, 6.074, 14.278], [8.174, 4.616, 19.075], [0.425, 9.624, 17.918], [4.06, 5.196, 14.677], [2.49, 4.805, 11.799], [5.733, 7.368, 14.928], [5.546, 6.185, 17.918], [5.661, 0.644, 16.279], [3.613, 9.22, 12.091], [7.096, 9.118, 15.51]]}, "run_times": ["melt and quench of 2 cells with the learned potential PET-MAD, 64 runs (164 atoms): 2,238 to 6,788 s each on 4 vCPUs (AMD EPYC, Intel Xeon).", "r²SCAN relaxation, 128 runs (164 atoms): 142 to 1,430 s each on 16 vCPUs (AMD EPYC, Intel Xeon).", "HSE06 single point, 4 runs (164 atoms): 454 to 847 s each on 16 vCPUs (AMD EPYC, Intel Xeon)."]}